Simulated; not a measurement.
{"formula": "VIrAl2", "space_group": "P4/mmm", "property": "Bader charges", "method": {"name": "r²SCAN, with Bader's analysis of the density", "program": "our DFT code", "known_error": "In our tests on over 100 crystals, our DFT code's and VASP's mean charges of an element differed by 0.01 e in the median, and by about 0.3 e at most, in perchlorates, where our DFT code's match a calculation with all the electrons."}, "notes": ["A Bader charge is not an oxidation state: in a salt it's usually smaller, and in an alloy it also counts how the atoms share the space.", "Our own script averages the atoms' charges, and gives any maximum of the density on a bond between two like atoms of a non-metal or metalloid to those atoms.", "Electrons between the atoms, as in an electride, count as an atom's unless the density has a maximum there.", "The values leave out spin–orbit coupling."], "caution": "The crystal's structure or ground state is in some doubt; see the notes after the results.", "values": {"mean_charges_e": {"V": 0.12, "Ir": -2.81, "Al": 1.35}, "mean_basin_volumes_Å3": {"V": 14.6, "Ir": 25.1, "Al": 8.5}}, "structure": {"cell": {"a": 2.948, "c": 6.512}, "sites": [["V", "1a", 0, 0, 0], ["Ir", "1b", 0, 0, 0.5], ["Al", "2h", 0.5, 0.5, 0.2669]], "relaxed_in": "r²SCAN", "starting_structure": "a calculated one from the Alexandria database"}, "ground_state": {"method": "r²SCAN", "program": "our DFT code", "energy_above_hull_meV_per_atom": 119, "magnetic_order": "antiferromagnetic"}, "notes_on_the_results": {"notes": ["The remaining notes are on the crystal's structure and ground state.", "Only some starts reach its moments, and DFT often gives such a metal moments that the real one lacks, so this one's may not be real."]}, "run_times": {"this_property": ["Our DFT code, r²SCAN single point with Bader charges (8 atoms, 800 k-points, spin-polarised): 44 s on 4 vCPUs (Intel Xeon)."]}}